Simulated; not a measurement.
{"formula": "La2YGaO", "space_group": "P4/mmm", "property": "optical response and colour of a metal", "method": {"name": "r²SCAN", "program": "dft", "known_error": "In our tests on 21 metals, its reflectance near 633 nm missed the measured one by 4 percentage points in the median, but by 19 to 28 in copper, TiN and AuAl₂, and in an earlier test by 38 in VN."}, "notes": ["The spectrum is that of independent particles, without local fields or spin–orbit coupling. The free electrons' damping isn't calculated, but taken as 0.1 eV. The transitions between bands are smeared by 0.1 eV, and their lifetimes, which would smooth peaks and dips, are left out.", "A reflectance is a flat surface's at normal incidence, and the colour is that of its mirror reflection in daylight. They and ε are means over polarisations. The film is free-standing and has that mean ε, and the sunlight is AM1.5G. The sphere is far smaller than the wavelength, and a value for a range is a mean over photon energy.", "r²SCAN misplaces the f levels of La, so the transitions from or to them are unreliable.", "The lowest plasmon is taken as the first energy at which ε₁ rises through zero with an ε₂ under 2, or under 5 if that zero is sharp. The strongest peak of energy loss can lie far higher. Over 8 eV ε₁ often grazes zero, so the plasmon can be many eV wide, and another zero could have counted. Its energy hasn't been tested against measurement."], "values": {"unscreened_plasma_energy_of_free_electrons_eV": 3.82, "polarisation_of_plasmon_and_onset": "none, as they are those of the mean ε", "lowest_plasmon_eV": 8.48, "interband_onset_eV": null, "reflectance_percent": {"450 nm": 54, "550 nm": 56, "633 nm": 63, "650 nm": 64}, "permittivity_at_633_nm": {"ε1": -8.7, "ε2": 19}, "interband_ε2": {"0.5 eV": 18, "0.75 eV": 31, "1 eV": 25, "1.25 eV": 29, "1.5 eV": 34, "2 eV": 17, "3 eV": 9.3, "5 eV": 7.1}, "plasmonic_quality_−ε1/ε2_at_633_nm": 0.46, "colour_CIELAB": {"L*": 80, "a*": 4, "b*": 4, "C*": 5}, "sunlight_absorbed_by_an_opaque_piece_percent": 42, "daylight_through_a_10_nm_film_percent": 29, "width_of_hyperbolic_range_eV": 0.0, "absorption_of_a_small_sphere_in_water_um2_per_um3": {"400 to 700 nm": 20, "700 to 1350 nm": 4.4}, "mean_interband_ε2_from_800_to_2500_nm": 28}, "structure": {"cell": {"a": 5.031, "c": 4.693}, "sites": [["La", "2e", 0, 0.5, 0.5], ["Y", "1a", 0, 0, 0], ["Ga", "1c", 0.5, 0.5, 0], ["O", "1b", 0, 0, 0.5]], "relaxed_in": "r²SCAN", "starting_structure": "a calculated one from the Alexandria database"}, "ground_state": {"method": "r²SCAN", "program": "dft", "energy_above_hull_meV_per_atom": 100, "magnetic_order": "none"}, "notes_on_the_results": {"notes": ["The mean ε₁ first rises through zero at 0.60 eV, but with an ε₂ of 32 that is too damped to count as a plasmon. The lowest zero that is sharp, or has little loss, is the plasmon at 8.48 eV.", "Up to 8 eV, the mean ε₂ of the transitions between bands has local peaks of 31 at 0.8 eV and 34 at 1.5 eV. It is already over 1 at 0.3 eV, the lowest energy that is looked at, so no onset is given. A clear window, in which it stays under 1 just above the plasmon, is looked for only where the plasmon lies under 5 eV.", "The absorption of a small sphere of it in water has no strong, clear peak between 0.5 and 5 eV, but rises to 66 μm² per μm³ by 5 eV. The sphere's plasmon needs ε₁ near −3.5 and a small ε₂.", "From 4.63 eV to 5.01 eV, ε₁ is negative for one polarisation and positive for another, and that is the widest of several such stretches. But to count as hyperbolic it has to be larger in size than ε₂ in both, and no such range is 0.05 eV wide. Within that stretch it comes nearest at 4.80 eV, where ε is −1.0 + 6.0i across c and 1.1 + 6.8i along c."]}, "run_times": {"this_property": ["r²SCAN single point with independent-particle optics (5 atoms, 490 k-points, 245-point k-mesh for the optics, 90 bands, k·p interpolation between the k-points): 46 s on 4 vCPUs (Intel Xeon)."]}}